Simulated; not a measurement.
{"formula": "Mg5Al7O16", "space_group": "P2/m", "property": "surface energy and work function", "of": {"face": "(0 0 1)", "terminations": ["O, with Al2O at 0.12 Å beneath it as cut", "Mg, with 2 O at 0.86 Å and MgAl at 1.03 Å beneath it as cut"]}, "method": {"name": "r²SCAN on a slab", "program": "dft", "known_error": "In our r²SCAN tests on four faces of Fe and Ni, work functions were 0.25 to 1.0 eV too low, and Fe's mean surface energy matched measurement; other magnets' are untested."}, "notes": ["The slab was started in the crystal's magnetic order, and no other was tried at the face.", "The surface stress is rough: in our test on one face of a metal, it went from 0.8 to 1.9 N/m with the mesh and the thickness.", "The cut breaks 9.1 Al–O (1.90 to 1.94 Å) and 9.1 Mg–O (1.94 to 2.05 Å) bonds per nm², for the two new faces together.", "The slab's two sides differ, so its energy and stress are their means, and any pair of numbers is in the order of the terminations.", "The slab is bare and stoichiometric. A learned potential (PET-OMat) chose its cut and starting positions, from which r²SCAN relaxed it, with its middle held. A reconstruction may have been missed, and no other thickness was tried.", "The remaining notes are on the crystal's structure and ground state.", "Without a U, r²SCAN can turn an insulating oxide or halide with moments into a metal.", "r²SCAN can give a metal moments that are too large, or that the real one lacks, and can choose the wrong order."], "caution": "Some of these results are doubtful; see the notes after them.", "structure": {"cell": {"a": 5.748, "b": 5.74, "c": 8.161, "beta": 90.94}, "sites": [["Mg", "1a", 0, 0, 0], ["Mg", "2m", 0.2464, 0, 0.3772], ["Mg", "2n", 0.2482, 0.5, 0.1261], ["Al", "1d", 0.5, 0, 0], ["Al", "1f", 0, 0.5, 0.5], ["Al", "1h", 0.5, 0.5, 0.5], ["Al", "4o", 0.257, 0.2504, 0.7473], ["O", "2m", 0.0419, 0, 0.7507], ["O", "2m", 0.4818, 0, 0.7629], ["O", "2n", 0.0305, 0.5, 0.7357], ["O", "2n", 0.4777, 0.5, 0.7313], ["O", "4o", 0.2504, 0.2789, 0.5126], ["O", "4o", 0.2671, 0.2333, 0.9795]], "relaxed_in": "r²SCAN", "starting_structure": "a calculated one from the Materials Project", "slab": {"atoms": 56, "thickness_A": 16.3, "surface_cell": {"a": 5.74, "b": 5.75, "gamma": 90.0}}}, "values": {"mean_surface_energy_J_per_m2": 1.25, "work_function_eV": [7.29, 5.44], "mean_tensile_surface_stress_averaged_over_directions_N_per_m": 1.2, "outer_atoms_move_out_from_slab_middle_A": [{"O": -0.05}, {"Mg": -0.69}]}, "ground_state": {"method": "r²SCAN", "program": "dft", "energy_above_hull_meV_per_atom": 56, "magnetic_order": "ferromagnetic", "kind_of_order_is_decided_in_this_method": false}, "notes_on_the_results": {"notes": ["Relaxing moves Mg atoms by up to 1.3 Å, so the values are of a face that has rearranged, and may no longer end as it was cut.", "The remaining notes are on the crystal's structure and ground state.", "The ground state's Fermi level lies about 0.2 eV below a gap of about 5.8 eV, with 1 hole between them for every 28 atoms. A functional without exact exchange, or a high symmetry, can spread out a carrier that the real crystal traps."]}, "run_times": {"this_property": ["The learned potential PET-OMat, first guess at the structure, which DFT may not use (28 atoms): 9 s on 4 vCPUs (Intel Xeon).", "The learned potential PET-OMat, screening and relaxations of candidate slabs, 4 runs: from 72 s (at most 96 atoms, 1 face) to 4.3 min (at most 200 atoms, 5 faces) on 16 vCPUs (Intel Xeon), summing to 10 min.", "r²SCAN relaxation in a fixed cell, 5 runs (56 atoms, spin-polarised, cell with vacuum): from 62 s (35 k-points, 6 steps) to 2.9 min (49 k-points, 6 steps) on 16 vCPUs (AMD EPYC), summing to 7.8 min.", "r²SCAN single point (56 atoms, 100 k-points, spin-polarised, cell with vacuum): 9 s on one H100 GPU.", "r²SCAN single point, 7 runs (spin-polarised): from 33 s (28 atoms, 840 k-points) to 3.5 min (56 atoms, 70 k-points, cell with vacuum) on 16 vCPUs, summing to 13 min.", "r²SCAN single point with band energies (56 atoms, 70 k-points, bands at 29 k-points, spin-polarised, cell with vacuum): 4.4 min on 16 vCPUs (Intel Xeon).", "Together these used 9.4 vCPU-hours and 9 s of an H100.", "These runs were for 5 cuts of its faces together."]}}